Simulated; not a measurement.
{"formula": "CaBi5", "space_group": "Cmmm", "property": "relaxed structure and formation energy", "method": {"name": "r²SCAN+rVV10", "program": "dft"}, "notes": ["The hull is built from a list of measured and predicted phases of these elements, in the same method. Most of those were relaxed by a learned potential and then loosely by DFT, which in a few left the potential's cell as it was.", "Without spin–orbit coupling, which lowers free atoms of Tl, Pb, Bi and Po, the cohesive energy is too high.", "The states at the Fermi level are averaged over about 0.1 eV.", "A label such as Bi1 counts that element's sites, in the structure's order.", "The formation energy is relative to fcc Ca and rhombohedral Bi.", "Our list of phases has no other structure of this formula, so none was compared."], "structure": {"cell": {"a": 4.836, "b": 16.809, "c": 4.552}, "sites": [["Ca", "2a", 0, 0, 0], ["Bi", "2c", 0.5, 0, 0.5], ["Bi", "4i", 0, 0.3518, 0], ["Bi", "4j", 0, 0.18, 0.5]], "relaxed_in": "r²SCAN+rVV10", "before_relaxation": {"source": "a calculated one from the Alexandria database", "space_group": "Cmmm", "cell": {"a": 4.845, "b": 16.593, "c": 4.72}, "sites": [["Ca", "2a", 0, 0, 0], ["Bi", "2c", 0.5, 0, 0.5], ["Bi", "4i", 0, 0.3472, 0], ["Bi", "4j", 0, 0.1703, 0.5]]}}, "values": {"formation_energy_eV_per_atom": -0.216, "energy_above_hull_meV_per_atom": 105, "cohesive_energy_eV_per_atom": 2.71, "band_gap_eV": 0.0, "states_at_fermi_level_per_eV_per_atom": 0.44, "unenhanced_sommerfeld_coefficient_mJ_per_K2_per_mol_of_atoms": 1.03, "density_g_per_cm3": 9.74, "volume_Å3_per_atom": 30.83, "magnetic_order": "none", "formation_energy_with_spin_orbit_eV_per_atom": -0.224, "band_gap_with_spin_orbit_eV": 0.0, "states_at_fermi_level_with_spin_orbit_per_eV_per_atom": 0.44, "dimensions_of_bonding": 3, "is_polar": false, "nearest_neighbours_Å": {"Ca–Bi": 3.32, "Bi–Bi": 3.36}, "neighbours": {"Ca": "12 Bi (4 at 3.32, 4 at 3.47 and 4 at 3.79 Å) [distorted cuboctahedron]", "Bi1": "4 Ca at 3.32 Å and 4 Bi at 3.37 Å", "Bi2": "8 Bi (4 at 3.36, 2 at 3.37 and 2 at 3.68 Å) and 2 Ca at 3.47 Å", "Bi3": "8 Bi (4 at 3.36, 2 at 3.37 and 2 at 3.68 Å) and 2 Ca at 3.79 Å"}, "lowest_mixture_of_other_formulas": [{"formula": "CaBi2", "space_group": "Cmcm", "share_of_atoms": 0.5, "formation_energy_eV_per_atom": -0.641, "structure_is_from": "the Materials Project"}, {"formula": "Bi", "share_of_atoms": 0.5}], "energy_above_that_mixture_meV_per_atom": 105}, "notes_on_the_results": {"notes": ["DFT reaches this structure both by itself and after a learned potential has taken the relaxation's first steps. No distortion of lower symmetry was looked for, except any that an order of spins or orbitals brings, so the crystal may be unstable against one.", "The values with spin–orbit coupling rest on a further run, with no atom moved. All the others leave it out. The coupling's change in the states at the Fermi level is only rough, above all near a band's edge, since its tetrahedra aren't corrected for the bands' curvature.", "No moments survive from a start with parallel spins."], "on_the_method": {"known_error": "On compounds with a large volume per atom in our tests, it missed measured formation enthalpies by 0.06 eV per atom and volumes by 1.7% on average. Its competing phases and elements may have used any of our builds. Put on one zero, their energies agreed within 0.13 meV per atom in nine of ten, but about one magnetic run in fifty ended in another state."}}, "run_times": {"relaxation_and_ground_state": ["The learned potential PET-MAD, first guess at the structure, which DFT may not use (6 atoms): 16 s on 4 vCPUs (AMD EPYC).", "r²SCAN+rVV10 single point, 4 runs (6 atoms): from 9 s (48 k-points, spin-polarised) to 15 s (192 k-points, spin-polarised, light settings) on 4 vCPUs (AMD EPYC), summing to 45 s.", "r²SCAN+rVV10 relaxation, 3 runs (6 atoms): from 8 s (224 k-points, 5 steps) to 15 s (480 k-points, 7 steps) on 16 vCPUs (AMD EPYC), summing to 36 s.", "r²SCAN+rVV10 relaxation (6 atoms, 72 k-points, 6 steps): 15 s on 4 vCPUs (AMD EPYC).", "r²SCAN+rVV10 single point with band energies (6 atoms, 280 k-points, bands at 220 k-points): 8 s on 16 vCPUs (AMD EPYC).", "r²SCAN+rVV10 single point with density of states (6 atoms, 100 k-points, 800-point k-mesh for the density of states): 9 s on 16 vCPUs (AMD EPYC).", "r²SCAN+rVV10+SOC single point with density of states (6 atoms, 100 k-points, 800-point k-mesh for the density of states): 25 s on 16 vCPUs (AMD EPYC).", "Together these used 26 vCPU-minutes."]}}